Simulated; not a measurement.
{"formula": "Fe2B3", "space_group": "P6_3/mmc", "property": "magnetic moments under pressure", "method": {"name": "r²SCAN, from cells of slightly less and more volume with the shape and atoms relaxed, at 0 K", "program": "dft", "known_error": "In our tests of r²SCAN on three strongly magnetic metals, the net moment's fall with pressure was within 12% of the measured one in two of them, but three times too small in YFe₂, and in 29 crystals whose d ln m/d ln V was 1 or more, another meta-GGA found no magnetic order in half, and typically differed by a factor of two in the rest."}, "notes": ["The remaining notes are on the crystal's structure and ground state.", "r²SCAN puts the magnetic metals Cr, Fe and Co too low in energy beside many of their compounds, so one that has been made can seem unstable, most of all where that element is among its competing phases."], "caution": "The crystal's structure or ground state is in some doubt; see the notes after the results.", "values": {"log_moment_slope_with_log_volume": 9.15, "hydrostatic_bulk_modulus_GPa": 283}, "structure": {"cell": {"a": 2.75, "c": 11.824}, "sites": [["Fe", "4f", "1/3", "2/3", 0.6409], ["B", "2c", "1/3", "2/3", 0.25], ["B", "4f", "1/3", "2/3", 0.033]], "relaxed_in": "r²SCAN", "starting_structure": "a calculated one from the Alexandria database"}, "ground_state": {"method": "r²SCAN", "program": "dft", "energy_above_hull_meV_per_atom": 170, "magnetic_order": "antiferromagnetic", "kind_of_order_is_decided_in_this_method": false}, "notes_on_the_results": {"notes": ["With 2% less and more volume (steps of 0.02 in ln V), and the shape and atoms relaxed, in the same magnetic order, the pressure changes by +5.92 and −5.41 GPa, which is a bulk modulus of 283 GPa. Each 1% of volume changes a by 0.39% and c by 0.21%.", "The integral of the spin density's size, which is 0.12 μB per atom, changes by −16.97% when squeezed and by +19.64% when stretched, so d ln m/d ln V is 9.15.", "The remaining notes are on the crystal's structure and ground state.", "The magnetic order is undecided, since the lowest states are too close to rank with confidence. DFT often gives a metal weak moments that the real one lacks, so this one's may not be real.", "In its magnetic order, a distortion strains the crystal by up to 0.3%, which is averaged out in the structure that is given."]}, "run_times": {"this_property": ["r²SCAN relaxation in a fixed cell, 6 runs (20 atoms, 546 k-points, spin-polarised): from 16 s (2 steps) to 58 s (3 steps) on 16 vCPUs, summing to 3.2 min."]}}